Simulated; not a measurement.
{"formula": "Fe2O3", "space_group": "Pna2_1", "property": "spontaneous polarisation and its reversal", "method": {"name": "r²SCAN+U (U = 2.5 eV on Fe), by the Berry phase along a path from a relaxed non-polar structure, at 0 K", "program": "The DFT code, with our own scripts for that structure, the path, the branch and the barrier", "known_error": "In our tests on 22 ferroelectric phases, the polarisation at 0 K was typically 28% from the one measured at finite temperature and usually too high, by half or more in all five with barriers under 5 meV per atom. At worst it was 6.6 times the measured one in SrBi₂Ta₂O₉ and 3.5 times in Sn₂P₂S₆, or 1.9 and 2.3 times other published values, which we took up only after seeing those misses. No measurement tests the barrier or the field."}, "notes": ["The polarisation is the change from the reference, a non-polar structure halfway to the reversed crystal, on the one branch that the Berry phase follows over 8 points of a path from there to the crystal, which are interpolated and not relaxed. It is the charge that this route carries, and one that moves other atoms, or turns whole molecules, can give another size or the opposite sign.", "The reference was relaxed with its symmetry held, and is given with its own axes, origin and order of sites.", "The reference is the top of the path. Another route could be easier.", "The ideal field comes from the path's steepest slope of the energy against the polarisation, with the whole crystal turning over at once. Real crystals switch at far lower fields, by moving the walls between domains, if they don't break down first.", "The search went on to far references, which take a large shear, or a shift of over 1.2 Å for some atom or 0.56 Å as a root mean square.", "Of six far references that were found, DFT was given only the two that a learned potential, PET-OMat, chose after relaxing each itself. No value here is the potential's.", "The remaining notes are on the crystal's structure and ground state.", "A real form can lie above another if it is made at high pressure or temperature. DFT can also misrank two forms, as r²SCAN puts rutile above anatase, and hcp Co above bcc.", "In our tests on oxides, the gap in r²SCAN with a U missed measured ones by 0.5 eV on average, and was about as often too wide as too narrow.", "r²SCAN+U can choose the wrong magnetic order, or give one to a crystal that really has none."], "caution": "The crystal's structure or ground state is in some doubt; see the notes after the results.", "values": {"spontaneous_polarisation_μC_per_cm2": 20.2, "switching_barrier_upper_bound_meV_per_atom": 16.1, "polar_well_depth_upper_bound_meV_per_atom": 16.1, "ideal_switching_field_upper_bound_MV_per_cm": 18.6, "its_components_along_the_axes_μC_per_cm2": {"c": 20.1}, "quanta_between_branches_μC_per_cm2": {"c": 35.7}, "shifts_along_the_polarisation_Å": {"Fe1": 0.18, "Fe2": 0.13, "Fe3": 0.02, "Fe4": 0.16, "O1": -0.04, "O2": -0.05, "O3": 0.07, "O4": 0.07, "O5": -0.06, "O6": 0.02}, "reference_band_gap_eV": 2.36, "reference_energy_above_the_crystal_meV_per_atom": 16.1, "reference_structure": {"space_group": "Pbcn", "cell": {"a": 9.647, "b": 8.796, "c": 5.047}, "sites": [["Fe", "4c", 0, 0.0915, 0.25], ["Fe", "4c", 0, 0.7143, 0.25], ["Fe", "8d", 0.2095, 0.397, 0.2491], ["O", "8d", 0.1116, 0.0872, 0.5888], ["O", "8d", 0.1164, 0.2433, 0.067], ["O", "8d", 0.1324, 0.4217, 0.5942]]}}, "structure": {"cell": {"a": 5.096, "b": 8.803, "c": 9.523}, "sites": [["Fe", "4a", 0.185, 0.1493, 0], ["Fe", "4a", 0.1841, 0.4665, 0.2045], ["Fe", "4a", 0.1939, 0.8404, 0.1932], ["Fe", "4a", 0.1985, 0.1523, 0.4177], ["O", "4a", 0.0143, 0.0131, 0.5705], ["O", "4a", 0.0232, 0.6734, 0.0741], ["O", "4a", 0.0311, 0.3313, 0.0655], ["O", "4a", 0.1491, 0.8319, 0.8303], ["O", "4a", 0.1499, 0.5024, 0.8011], ["O", "4a", 0.152, 0.1616, 0.8045]], "relaxed_in": "r²SCAN+U (U = 2.5 eV on Fe)", "starting_structure": "a measured one from the Crystallography Open Database"}, "ground_state": {"method": "r²SCAN+U", "program": "dft", "energy_above_hull_meV_per_atom": 34, "magnetic_order": "ferrimagnetic"}, "notes_on_the_results": {"notes": ["The shifts of the crystal's sites run from the reference to the crystal, and are measured from the mean of the O atoms. The largest shift in any direction is 0.43 Å, of O.", "The path has a gap at every point that was calculated.", "Another reference, in space group Pmna, lies 97.7 meV per atom above the crystal. Its unrelaxed path's barrier is 97.7 meV per atom. It gives the same polarisation.", "Another reference, in space group P2_1/c, lies 38.2 meV per atom above the crystal. Its unrelaxed path's barrier is 131 meV per atom. It gives the same polarisation.", "Another reference, in space group Pmna, lies 97.7 meV per atom above the crystal. Its unrelaxed path's barrier is 149 meV per atom. It gives the same polarisation.", "Another reference, in space group Pbcn, lies 16.1 meV per atom above the crystal, so the polar well is at most that deep. It gives no polarisation, since its moments aren't the crystal's.", "Another reference, in space group P2/c, lies 62.0 meV per atom above the crystal. It gives no polarisation, since the electrons' state and its Berry phase couldn't be followed smoothly to it.", "A far one, in space group Pbcn, lies 16.1 meV per atom above the crystal. It gives no polarisation, since the moments change on the way to it.", "A far one, in space group P-1, lies 134 meV per atom above the crystal. It gives no polarisation, since its moments aren't the crystal's.", "The remaining notes are on the crystal's structure and ground state.", "The crystal lies 34 meV per atom above another structure of this formula, a measured one (COD 2101167) in space group R-3c.", "A non-collinear magnetic order, of which none was calculated, is likely to be lower."]}, "run_times": {"this_property": ["r²SCAN+U relaxation, 15 runs (40 atoms, spin-polarised): from 27 s (24 k-points, 5 steps) to 2.2 min (24 k-points, 15 steps) on 16 vCPUs (AMD EPYC), summing to 13 min.", "r²SCAN+U single point, 5 runs (40 atoms, spin-polarised): from 31 s (90 k-points) to 1.9 min (96 k-points) on 16 vCPUs (AMD EPYC), summing to 5.2 min.", "r²SCAN+U single point with band energies, 22 runs (40 atoms, spin-polarised): from 34 s (90 k-points, bands at 17 k-points) to 2.6 min (96 k-points, bands at 68 k-points) on 16 vCPUs, summing to 26 min.", "r²SCAN+U single point with Berry-phase polarisation, 64 runs (40 atoms, 45 k-points, spin-polarised): 2.4 to 9.0 min each on 16 vCPUs, summing to 4.7 h.", "The learned potential PET-OMat, screening of polarisation-switching paths (40 atoms, 6 paths): 61 s on 4 vCPUs (AMD EPYC).", "Together these used 86 vCPU-hours."]}}